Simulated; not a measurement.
{"formula": "Y3Sc2Sb3", "space_group": "P6_3/mcm", "property": "plasma frequency and Fermi velocity", "method": {"name": "r²SCAN+rVV10", "program": "The DFT code and BoltzTraP2 26.3.1", "known_error": "In our tests on 28 metals, its plasma frequencies missed the measured ones by 13% in the median and were mostly too high, most of all in the magnets Fe and FeSn, at 1.7 and 2.6 times the measured."}, "notes": ["BoltzTraP2 interpolated the bands from 768 irreducible k-points. The sums over the Fermi surface are at 300 K, without spin–orbit coupling. The plasma frequency is Drude's, unscreened. All electrons are taken to have one mean free path λ, which isn't calculated. Correlations that make electrons heavier are left out.", "These are the figures of the magnetic order that is given, and can change much with that order.", "The remaining notes are on the crystal's structure and ground state.", "r²SCAN+rVV10 can give a metal moments that are too large, or that the real one lacks, and can choose the wrong order."], "values": {"plasma_frequency_eV": 2.35, "rms_fermi_velocity_1e5_m_per_s": 3.05, "resistivity_times_mean_free_path_1e-16_ohm_m2": 29.7, "lowest_plasma_frequency_eV": 2.03, "highest_plasma_frequency_eV": 2.9, "resistivity_times_mean_free_path_along_best_axis_1e-16_ohm_m2": 20.5, "resistivity_times_mean_free_path_along_worst_axis_1e-16_ohm_m2": 38.2, "spin_polarisation_of_current_percent": 29}, "structure": {"cell": {"a": 8.768, "c": 6.088}, "sites": [["Y", "6g", 0.2476, 0, 0.25], ["Sc", "4d", "1/3", "2/3", 0], ["Sb", "6g", 0.6065, 0, 0.25]], "relaxed_in": "r²SCAN+rVV10", "starting_structure": "a calculated one from the Alexandria database"}, "ground_state": {"method": "r²SCAN+rVV10", "program": "dft", "energy_above_hull_meV_per_atom": 33, "magnetic_order": "ferromagnetic"}, "notes_on_the_results": {"notes": ["The plasma frequency is 2.03 eV in the ab plane and 2.90 along c, with a root mean square of 2.35.", "The resistivity times λ is 38.2 × 10⁻¹⁶ Ω m² in the ab plane and 20.5 along c, with a harmonic mean of 29.7.", "The mean plasma frequency is 1.89 eV for the majority spin and 1.40 eV for the minority spin, which add in squares. In these sums the two spins have 0.29 and 0.29 states per eV and atom, with root-mean-square velocities of 3.47 and 2.57 × 10⁵ m/s. With one relaxation time, the current's spin polarisation is 29%, in favour of the majority spin."]}, "run_times": {"this_property": ["r²SCAN+rVV10 single point with band energies, 10 runs (16 atoms, 288 k-points, spin-polarised): from 37 s (bands at 30 k-points) to 1.8 min (bands at 320 k-points) on 16 vCPUs (AMD EPYC), summing to 12 min.", "BoltzTraP2, band interpolation and Boltzmann transport, 5 runs (16 atoms): from 3 s (17 bands, 30 irreducible k-points) to 10 s (17 bands, 768 irreducible k-points) on 4 vCPUs (Intel Xeon), summing to 24 s.", "Together these used 3.1 vCPU-hours."]}}